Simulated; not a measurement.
{"formula": "La2CrPdAs2O2", "space_group": "P-4m2", "property": "electric field gradients and quadrupole couplings", "method": {"name": "r²SCAN", "program": "dft", "known_error": "In our tests on 74 crystals, none a known magnet or with a U, 83 quadrupole couplings lay typically 10% from the measured ones, but small ones can be far off, and in four salts with nearly degenerate d orbitals Fe's Mössbauer splittings were mostly 1.6 to 3 times too large."}, "notes": ["The gradients are for atoms at rest. Vzz is the tensor's principal value of largest size. A coupling is the size of eQVzz/h, for the isotope's tabulated quadrupole moment Q (Stone, IAEA, INDC(NDS)-0833, 2021). A site's number counts its element's sites in the structure's order.", "The gradients are those of the magnetic state, whose order, uneven filling of the orbitals or slight distortion can give a site a gradient or an asymmetry that the structure's symmetry forbids. Where it makes a site's atoms differ, the largest is given. An NQR line leaves out the hyperfine field of that order, which would split it.", "The remaining notes are on the crystal's structure and ground state.", "r²SCAN can give a metal moments that are too large, or that the real one lacks, and can choose the wrong order."], "caution": "Some of these results are doubtful; see the notes after them.", "structure": {"cell": {"a": 4.11, "c": 8.869}, "sites": [["La", "2g", 0, 0.5, 0.364], ["Cr", "1a", 0, 0, 0], ["Pd", "1b", 0.5, 0.5, 0], ["As", "2g", 0, 0.5, 0.8384], ["O", "1c", 0.5, 0.5, 0.5], ["O", "1d", 0, 0, 0.5]], "relaxed_in": "r²SCAN", "starting_structure": "a calculated one from the Open Quantum Materials Database"}, "values": {"sites": {"La": {"Vzz_1e21_V_per_m2": 6.75, "asymmetry": 0.26, "isotope": "139La", "quadrupole_coupling_size_MHz": 33.6, "highest_NQR_line_MHz": 7.16}, "Cr": {"Vzz_1e21_V_per_m2": 0.53, "asymmetry": 0.0, "isotope": "53Cr", "quadrupole_coupling_size_MHz": 1.92, "highest_NQR_line_MHz": 0.961}, "Pd": {"Vzz_1e21_V_per_m2": null}, "As": {"Vzz_1e21_V_per_m2": 7.45, "asymmetry": 0.14, "Vzz_axis": "at right angles to c", "isotope": "75As", "quadrupole_coupling_size_MHz": 56.0, "highest_NQR_line_MHz": 28.1}, "O1": {"Vzz_1e21_V_per_m2": 0.89, "asymmetry": 0.0, "isotope": "17O", "quadrupole_coupling_size_MHz": 0.55, "highest_NQR_line_MHz": 0.165}, "O2": {"Vzz_1e21_V_per_m2": 0.62, "asymmetry": 0.0, "isotope": "17O", "quadrupole_coupling_size_MHz": 0.385, "highest_NQR_line_MHz": 0.116}}}, "ground_state": {"method": "r²SCAN", "program": "dft", "energy_above_hull_meV_per_atom": 0, "magnetic_order": "antiferromagnetic"}, "notes_on_the_results": {"notes": ["In 10²¹ V/m², Vzz comes out as +4.37 (asymmetry 0.00) at Pd. That isn't given as a value, since it's what is left of large parts that cancel, on which our codes have disagreed.", "Among the atoms of As, Vzz lies along 2 different directions.", "By Löwdin's projections, As's p orbital along the axis of Vzz holds 1.25 electrons, and the two across it 1.32 each on average. These counts move charge from anions to cations, so they compare only between sites with like neighbours, and to about 0.03 electron. In our tests an imbalance of under 0.2 electron followed the gradient poorly.", "At La, Cr, O1 and O2, a coarser mesh of k-points may change the gradient by up to a quarter, or by 0.04 × 10²¹ V/m² where it is small."]}, "run_times": {"this_property": ["r²SCAN single point with electric field gradients, 2 runs (16 atoms, spin-polarised): 51 s (676 k-points) and 68 s (288 k-points) on 16 vCPUs (AMD EPYC).", "r²SCAN single point (16 atoms, 288 k-points, spin-polarised): 78 s on 16 vCPUs (AMD EPYC).", "Together these used 53 vCPU-minutes."]}}